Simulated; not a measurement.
{"formula": "Cu2ZnGeSe2S2", "space_group": "Pmn2_1", "property": "point defect", "of": {"defect": "F on S's site", "site": ["S", "2a", 0, 0.3431, 0.1126]}, "method": {"name": "r²SCAN supercell at one k-point, searched from several starting structures in PBEsol, corrected for its size, and set against HSE06's band edges", "program": "VASP 6.6.1, with our DFT code for the band edges and the permittivity, and pydefect 0.10.1 for the correction"}, "notes": ["Charges from +1 to −1 were calculated, in a supercell of 64 atoms whose images lie 12.0 Å apart. There, at one mean-value k-point, away from Γ, VASP relaxed twelve defect structures with PBEsol, and then, with r²SCAN, the best at each charge that the defect held. A relaxation stops, often at its first step in the second functional, once it is predicted to gain under 4 meV more in the first or 8 meV in the second, and that gain is counted. One that runs out of steps may have up to 50 meV left. The size correction (after Kumagai and Oba) uses a static permittivity of 10.4 to 11.2 by axis. Of two sites it is on the one that is lowest at a charge of +1, by 0.11 eV in PBEsol. Its other charges were started only there, and on another site its levels may differ.", "F₂ is taken as no richer than at 1000 K and 1 bar, and all else is at 0 K.", "Only the nearest neighbours are listed, so longer bonds may be left out.", "The remaining notes are on the crystal's structure and ground state.", "r²SCAN puts Cu's and Ag's filled d levels too high, so such a compound's gap is typically 0.6 to 1.1 eV too narrow, and can close."], "caution": "Some of these results are doubtful; see the notes after them.", "structure": {"cell": {"a": 7.672, "b": 6.646, "c": 6.309}, "sites": [["Cu", "4b", 0.249, 0.1895, 0], ["Zn", "2a", 0, 0.3541, 0.485], ["Ge", "2a", 0, 0.6616, 0.9889], ["Se", "4b", 0.2479, 0.8385, 0.1195], ["S", "2a", 0, 0.3431, 0.1126], ["S", "2a", 0, 0.6768, 0.6288]], "relaxed_in": "r²SCAN", "starting_structure": "a calculated one from the Materials Project"}, "values": {"host_band_gap_eV": 1.45, "stable_charges": [1, -1], "transition_levels": [{"charges": "+1/-1", "above_valence_band_eV": 0.73, "below_conduction_band_eV": 0.72}], "formation_energy_with_fermi_level_at_valence_band_top_eV": {"+1": 0.89, "0": 1.74, "-1": 2.35}, "formation_energy_with_fermi_level_in_mid_gap_eV": 1.62, "growth_for_these_energies": {"favours_the_defect": "most", "chemical_potentials_from_elements_at_0_K_eV": {"F": -3.33, "S": -0.72}, "in_equilibrium_with": ["the phases into which the crystal would decompose, in its place", "elemental Ge", "solid GeSe₂ from the Materials Project", "solid ZnS from the Materials Project", "solid Cu₅Ge₂Se₇ (structure by analogy)", "solid Cu₂ZnGeS₄ from our own calculations", "solid ZnGeF₆ (structure by analogy)"]}}, "ground_state": {"method": "r²SCAN", "program": "our DFT code", "energy_above_hull_meV_per_atom": 7, "magnetic_order": "none"}, "notes_on_the_results": {"notes": ["Aligned by the mean electrostatic potential, HSE06's valence-band top lies 0.63 eV below r²SCAN's, and its conduction-band bottom 0.18 eV above r²SCAN's, whose gap is 0.64 eV with the supercell's settings. Unless it is said below, a deep level stays put while those edges move, so its depth changes by that edge's shift.", "The level (+1/−1) takes more than one electron at once (negative U), and there the charge 0 lies 0.12 eV higher.", "At a charge of +1, it has 1 Ge at 1.89 Å and 1 Zn at 2.15 Å, where S had 1 Ge at 2.26 Å, 2 Cu at 2.28 Å and 1 Zn at 2.35 Å (of which 2 Cu are now 3.35 Å away), and lies 0.7 Å off the site. At a charge of −1, it has 1 Zn at 1.97 Å and 2 Cu at 2.26 Å, where S had 1 Ge at 2.26 Å, 2 Cu at 2.28 Å and 1 Zn at 2.35 Å (of which 1 Ge is now 2.81 Å away), and lies 0.9 Å off the site.", "These energies put the crystal 7 meV per atom above its competing phases of other formulas, which is within the functional's error, so it is taken as level with them, which narrows the chemical potentials' range or fixes them.", "The following capture's numbers are only for information, and aren't settled, since its level may in truth be shallow. At a charge of 0 the defect can capture an electron from the conduction-band bottom, which frees 0.84 eV. The atoms then move, by 8.2 amu^½ Å in mass-weighted distance, and give 0.73 eV to phonons, so the emission peaks at 0.11 eV. Of that relaxation, 0.06 eV is the correction for the cell's size, mostly for the ions' polarisation beyond it. The motion and its forces are only those within the cell. By the forces that set off that motion, the phonons' mean energy is 22 meV, and so the Huang–Rhys factor is 32. That makes the band 0.30 eV wide at half its height in the cold, and 0.47 eV at 300 K. The two states' parabolas cross 0.00 eV up, which is the classical barrier to capture without light. Any error in HSE06's gap passes into these energies. This capture is at the level (0/−1), 0.61 eV above the valence-band top and 0.84 eV below the conduction-band bottom. That isn't among the levels above, since the state at a charge of 0 misses being stable by 0.12 eV where it comes nearest. In that state, with one unpaired electron and 40% of the atoms' spin on one Ge and one S, it has 1 Zn at 1.95 Å and 1 Ge at 2.11 Å, where S had 1 Ge at 2.26 Å, 2 Cu at 2.28 Å and 1 Zn at 2.35 Å (of which 2 Cu are now 3.15 Å away), and lies 0.6 Å off the site.", "These further numbers aren't settled. At a charge of 0 the search for a trapped hole found one that is bound by 0.32 eV, but only 18% of it lies on its leading atom. The distortion that traps the hole costs 0.28 eV, so that its light would peak at 0.86 eV.", "The remaining notes are on the crystal's structure and ground state.", "Learned potentials relaxed some other structures of this formula and put them higher, and DFT didn't calculate them, so one may still be lower."], "on_the_method": {"known_error": "Twenty donors' levels were 0.15 eV from measured ones on average, but the seven deeper than 0.1 eV were 0.4 off and the worst 1.4; formation energies were 0.5 eV off for Schottky and Frenkel pairs, nearly all in halides, and a like calculation of neutral oxygen vacancies was 0.8 eV off."}}, "run_times": {"this_property": ["Our DFT code, r²SCAN single point (16 atoms, 36 k-points): 24 s on 4 vCPUs (Intel Xeon Platinum 8488C).", "Our DFT code, HSE06 single point (16 atoms, 54 k-points): 2.1 min on 16 vCPUs (Intel Xeon).", "Our DFT code, r²SCAN single point with band energies (16 atoms, 64 k-points, bands at 4 k-points): 47 s on 4 vCPUs (Intel Xeon Platinum 8259CL).", "Our DFT code, r²SCAN DFPT Γ-point phonons, permittivity and Born charges with their ground state (16 atoms, 120 k-points, further k-points of its own for the field's response): 3.0 min on 16 vCPUs (AMD EPYC).", "pydefect, finite-size charge corrections, 16 runs: 2 to 3 s each on 4 vCPUs (AMD EPYC), summing to 37 s.", "Its runs, timed or not, include those on the perfect crystal, and any on an element, but not those behind its hull of competing phases."]}}